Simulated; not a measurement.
{"formula": "LiSrBO3", "space_group": "P2_1/c", "property": "relaxed structure and formation energy", "method": {"name": "r²SCAN", "program": "dft", "known_error": "On oxides and halides in our tests, it missed measured formation enthalpies by 0.07 eV per atom and volumes by 1% on average. Its competing phases and elements may have used one too. Put on one zero, their energies agreed within 0.13 meV per atom in nine of ten, but about one magnetic run in fifty ended in another state."}, "notes": ["A learned potential took the relaxation's first steps, and DFT finished it. No distortion of lower symmetry was looked for, except any that an order of spins or orbitals brings, so the crystal may be unstable against one.", "The hull is built from a list of measured and predicted phases of these elements, in the same method. Most of those were relaxed by a learned potential and then loosely by DFT, which in a few left the potential's cell as it was.", "A label such as O1 counts that element's sites, in the structure's order.", "The formation energy is relative to bcc Li, fcc Sr (ferromagnetic in r²SCAN, unlike the real metal; the moments lower that metal by about 8 meV per Sr atom), α-rhombohedral B and O₂ molecules.", "Our list of phases has no other structure of this formula, so none was compared.", "The gap in r²SCAN is typically 20 to 30% too narrow, by our tests."], "structure": {"cell": {"a": 6.478, "b": 6.699, "c": 7.682, "beta": 122.64}, "sites": [["Li", "4e", 0.0915, 0.0918, 0.1937], ["Sr", "4e", 0.3347, 0.6238, 0.135], ["B", "4e", 0.2359, 0.135, 0.9256], ["O", "4e", 0.0582, 0.1123, 0.7168], ["O", "4e", 0.2574, 0.5098, 0.5621], ["O", "4e", 0.3851, 0.1997, 0.4924]], "relaxed_in": "r²SCAN", "before_relaxation": {"source": "a measured one from the Crystallography Open Database", "space_group": "P2_1/c", "cell": {"a": 6.48, "b": 6.68, "c": 7.702, "beta": 123.11}, "sites": [["Li", "4e", 0.0928, 0.0914, 0.193], ["Sr", "4e", 0.3344, 0.6238, 0.1324], ["B", "4e", 0.2384, 0.1326, 0.927], ["O", "4e", 0.0618, 0.1105, 0.7178], ["O", "4e", 0.2596, 0.5103, 0.5633], ["O", "4e", 0.3867, 0.2007, 0.494]]}}, "values": {"formation_energy_eV_per_atom": -2.854, "energy_above_hull_meV_per_atom": 0, "cohesive_energy_eV_per_atom": 5.87, "band_gap_eV": 5.16, "gap_is_direct": false, "least_direct_gap_eV": 5.41, "density_g_per_cm3": 3.63, "volume_Å3_per_atom": 11.7, "magnetic_order": "none", "dimensions_of_bonding": 3, "is_polar": false, "nearest_neighbours_Å": {"B–O": 1.37, "Li–O": 1.95, "Sr–O": 2.51}, "neighbours": {"Li": "5 O at 1.95 to 2.17 Å", "Sr": "7 O at 2.51 to 2.71 Å", "B": "3 O (1 at 1.37, 1 at 1.38 and 1 at 1.39 Å)", "O1": "1 B at 1.39 Å, 2 Li at 2.00 and 2.01 Å and 2 Sr at 2.52 and 2.71 Å", "O2": "1 B at 1.38 Å, 2 Li at 1.95 and 2.12 Å and 2 Sr at 2.51 and 2.56 Å", "O3": "1 B at 1.37 Å, 1 Li at 2.17 Å and 3 Sr (1 at 2.53, 1 at 2.54 and 1 at 2.70 Å)"}, "shortest_distances_of_other_pairs_Å": {"Li–B": 2.36, "Li–Li": 2.82, "Sr–B": 3.0, "Li–Sr": 3.18, "Sr–Sr": 3.85}, "lowest_mixture_of_other_formulas": [{"formula": "Sr3(BO3)2", "space_group": "R-3c", "share_of_atoms": 0.611, "formation_energy_eV_per_atom": -3.097, "structure_is_from": "the Materials Project"}, {"formula": "Li3BO3", "space_group": "P2_1/c", "share_of_atoms": 0.389, "formation_energy_eV_per_atom": -2.42, "structure_is_from": "the Materials Project"}], "energy_above_that_mixture_meV_per_atom": -20}, "measured": ["Measured at an unlisted temperature: a = 6.480 Å, b = 6.680 Å, c = 7.702 Å and β = 123.11° (Cheng et al., Chemistry of Materials 13, 1841, 2001; COD 4001744). The relaxed volume is 0.5% larger. In the measured cell, the relaxed fractional coordinates put every atom within 0.03 Å of its measured place.", "Measured on LiSrBO3 (P21/c): optical gap 5.81 eV (powder, sol-gel phosphor host, Gd-doped samples studied, diffuse reflectance).", "Measured on LiSrBO3 (P21/c): optical gap 5.81 eV (powder, Gd-doped phosphor study, sol-gel, diffuse reflectance).", "Measured: volume 11.64 Å³/atom (diffraction)."], "notes_on_the_results": {"notes": ["Through its 5 O, Li shares edges with 1 Li, 3 Sr and 2 B, and corners with 2 Li (Li–O–Li 143°), 5 Sr and 1 B. Through its 7 O, Sr shares edges with 3 Li, 4 Sr and 1 B, and corners with 5 Li, 2 Sr and 5 B. Through its 3 O, B shares edges with 2 Li and 1 Sr, and corners with 1 Li and 5 Sr.", "The relaxed crystal is itself among the listed phases, one from the Materials Project, and the Materials Project or the COD lists a sample in its space group.", "No moments survive from a start with parallel spins.", "The band gap is indirect, from the zone-boundary point k = (0.5, 0, 0) to Γ. The least direct gap lies at a point near k = (0.02, 0, 0.06). Here k is in the reciprocal axes of the conventional cell."]}, "run_times": {"relaxation_and_ground_state": ["The learned potential PET-MAD, first guess at the structure, which DFT may not use (24 atoms): 10 s on 4 vCPUs (Intel Xeon).", "r²SCAN single point (24 atoms, 36 k-points, spin-polarised): 12 s on 4 vCPUs (AMD EPYC).", "r²SCAN single point (24 atoms, 150 k-points): 7 s on 16 vCPUs (AMD EPYC).", "r²SCAN relaxation (24 atoms, 36 k-points, 6 steps): 6 s on 16 vCPUs (AMD EPYC).", "r²SCAN single point with band energies (24 atoms, 36 k-points, bands at 89 k-points): 12 s on 16 vCPUs (Intel Xeon).", "r²SCAN single point with band energies, 2 runs (24 atoms, 36 k-points): 7 s (bands at 10 k-points) and 8 s (bands at 11 k-points) on 4 vCPUs (AMD EPYC).", "Together these used 9.1 vCPU-minutes."]}}